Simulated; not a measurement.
{"formula": "CuI", "space_group": "F-43m", "property": "the electronic and static permittivities, Born charges and optical vibrations at Γ", "method": {"name": "the dielectric response, starting from the crystal as relaxed in PBE0", "program": "our DFT code", "run_in": "PBE0", "as_run": ["Our DFT code calculated the response to a field and the vibrations at Γ by perturbation theory in PBE0, for the relaxed crystal."], "by_quantity": ["birefringence: PBE0, of the electrons alone, at long wavelengths; in size", "refractive index: PBE0, of the electrons alone, at long wavelengths"], "in_general": "Perturbation theory gives the electronic permittivity and, except in most magnets, the Born charges. Where it can't take the ground state's functional, another stands in. Harmonic vibrations give the ions' part. Against measurements, r²SCAN's electronic permittivity was typically 5% off (HSE06's 2%), at worst 31% high or 66% low, and the top frequency 3%. Across 120 crystals, r²SCAN's static permittivity was typically 4% off below 20, and 21% above. Our DFT code gives the electrons' response and force constants. A repeat uses VASP. Our own scripts take slopes where runs give only forces or Berry phases, impose symmetry and sum rules, find the modes, and apply Gonze and Lee's formulas."}, "notes": ["Our DFT code calculated the response to a field and the vibrations at Γ by perturbation theory in PBE0, for the relaxed crystal."], "values": {"electronic_permittivity": 4.88, "static_permittivity": 6.5, "refractive_index": 2.209, "birefringence": 0, "lowest_optical_vibration_at_Γ_in_cm⁻¹": 123, "highest_vibration_at_Γ_without_the_longitudinal_shift_in_cm⁻¹": 123, "highest_vibration_at_Γ_with_the_longitudinal_shift_in_cm⁻¹": 142}, "structure": {"cell": {"a": 6.09}, "sites": [["Cu", "4a", 0, 0, 0], ["I", "4c", 0.25, 0.25, 0.25]], "relaxed_in": "PBE0", "starting_structure": "a measured one from the Crystallography Open Database"}, "notes_on_the_results": {"notes": ["Electronic permittivity ε∞, with the ions held: 4.88. Well below the gap and above the vibrations, the mean gives a refractive index of 2.209.", "Born charges in e, as means over directions: Cu +1.09, I −1.09.", "Static permittivity, with the ions free and the cell held: 6.51. The ions' part comes from the vibration at 123 cm⁻¹, whose kinetic energy is 67% Cu and 33% I.", "Optical vibrations at Γ, without the longitudinal shift, in cm⁻¹: 123* (×3). Those marked * are infrared-active. With the field that a long polar wave brings, the highest frequency in any direction is 142 cm⁻¹."]}, "run_times": {"this_calculation": ["Our DFT code, PBE0 DFPT Γ-point phonons with their ground state (2 atoms, 7×7×7 k-mesh): 72 s on 16 vCPUs (Intel Xeon).", "Our DFT code, PBE0 single point (2 atoms, 4×4×4 k-mesh): 5 s on 16 vCPUs (Intel Xeon).", "Our DFT code, PBE0 DFPT permittivity and Born charges with their ground state, 2 runs (2 atoms): 23 s (4×4×4 k-mesh) and 68 s (7×7×7 k-mesh) on 16 vCPUs (Intel Xeon).", "Together these used 45 vCPU-minutes."]}}